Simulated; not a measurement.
{"series": "Mn in place of Al at the grain boundaries of NiAl (CsCl type)", "what_changes": "the boundary", "about": "These values are gathered from the members' own records, and the series may have further members that aren't given here. A pair of members is compared in the methods that have both. The methods disagree on it if two put it in opposite orders, each by more than any stated margin, and it's otherwise too close to tell if one is within that margin. Signs are counted likewise. A percentage is null where the mean size is within the margin. Agreement between methods doesn't show that they're right.", "quantities": [{"quantity": "segregation energy, in eV: the guest's lowest form at the boundary less its lowest in the bulk, so negative where it's bound", "methods_and_checks": ["r²SCAN relaxations, from a learned potential's search, with the other methods as single points on those structures, scaled to their own lattices. They're at 0 K, with one guest in a small periodic cell. A guest is kept to its named sort of site, in the bulk too, though it may prefer another. In our tests on 6 cases in conducting compounds, twice the area moved the lowest segregation energy by 0.03 eV on average (3% of the mean size, and at most 0.05 eV), and the change in the work of separation by 0.02 eV on average (2% of the mean size, and at most 0.03 eV). Harder searches on other potentials found a form over 0.05 eV lower, in the bulk or at the boundary, in 1 of 20 random cases, and on the faces in 1 of 20. The wider cells were of NiAl, RuAl and TiN, the searches were in those, ZrN and TaN, and neither had a silicide or an antisite. Too few measurements could be compared to pass or fail our segregation energies in conducting compounds. Against the only one, a loosely measured free energy in NiAl, r²SCAN bound the guest too strongly, by 438% of the measured size."], "members": [{"member": "Σ3 (112)[1-10] symmetric tilt boundary", "r²SCAN": -0.15, "PBEsol": -0.15, "RPBE": -0.14}, {"member": "Σ3 (111)[1-10] symmetric tilt boundary", "r²SCAN": -0.13, "PBEsol": 0.0, "RPBE": -0.06}, {"member": "Σ7 (321)[-111] symmetric tilt boundary", "r²SCAN": -0.22, "PBEsol": -0.1, "RPBE": -0.15}, {"member": "Σ5 (210)[001] symmetric tilt boundary", "r²SCAN": -0.38, "PBEsol": -0.26, "RPBE": -0.3}, {"member": "Σ9 (221)[1-10] symmetric tilt boundary", "r²SCAN": -0.16, "RPBE": -0.13}, {"member": "Σ5 (310)[001] symmetric tilt boundary", "r²SCAN": -0.14}]}, {"quantity": "change in the ideal work of separation, in eV for each guest, when the boundary is parted into two free faces, with the guest in its lowest form on or just under either face", "methods_and_checks": ["r²SCAN relaxations, from a learned potential's search, with the other methods as single points on those structures, scaled to their own lattices. They're at 0 K, with one guest in a small periodic cell. A guest is kept to its named sort of site, in the bulk too, though it may prefer another. In our tests on 6 cases in conducting compounds, twice the area moved the lowest segregation energy by 0.03 eV on average (3% of the mean size, and at most 0.05 eV), and the change in the work of separation by 0.02 eV on average (2% of the mean size, and at most 0.03 eV). Harder searches on other potentials found a form over 0.05 eV lower, in the bulk or at the boundary, in 1 of 20 random cases, and on the faces in 1 of 20. The wider cells were of NiAl, RuAl and TiN, the searches were in those, ZrN and TaN, and neither had a silicide or an antisite. Too few measurements could be compared to pass or fail our changes to cohesion in conducting compounds. r²SCAN had the right sign for 0 of 2 guests that mechanical tests find to strengthen NiAl's boundaries, or for 2 of 2 with the guest left where the cut finds it. No other compound was checked."], "members": [{"member": "Σ3 (112)[1-10] symmetric tilt boundary"}, {"member": "Σ3 (111)[1-10] symmetric tilt boundary", "note": "So its faces are metastable, and the value of a guest that disturbs them is unsure by up to about 0.7 eV.", "r²SCAN": -0.17}, {"member": "Σ7 (321)[-111] symmetric tilt boundary", "r²SCAN": 0.18, "PBEsol": 0.2, "RPBE": 0.19}, {"member": "Σ5 (210)[001] symmetric tilt boundary", "note": "In r²SCAN, on the faces, the cell without the guest is magnetic, which may be an artefact.", "PBEsol": 0.29}, {"member": "Σ9 (221)[1-10] symmetric tilt boundary", "PBEsol": 0.05}, {"member": "Σ5 (310)[001] symmetric tilt boundary", "note": "In r²SCAN, on the faces, the cell without the guest is magnetic, which may be an artefact.", "r²SCAN": -0.16, "PBEsol": 0.0}]}]}